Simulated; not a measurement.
{"material": "amorphous SiO₂/largely crystalline HfO₂ with an oxide layer of 75% Ba and 25% Gd", "family": "dipole layers between amorphous silica and largely crystalline hafnia", "design": {"dopant": "Gd", "codopant": "Ba", "share": 75}, "added_cations_1e14_per_cm2": {"Ba": 5.44, "Gd": 1.81}, "method": "Learned potentials made this structure. NEP89 quenched the two films, and PET-MAD relaxed them, and then, with every mass set to 25 u, melted the middle of the stack at 5000 K, held it at 3200 K for 4.5 ps, cooled it to 1400 K in 9 ps and then to 100 K, and relaxed it. r²SCAN in VASP at 420 eV (PAW, Γ point, dipole correction) then relaxed it for up to 12 steps, towards 0.12 eV/Å. Atoms tagged 0 stayed where the potentials put them, and those tagged 2 moved as one body. A threshold shift is the vacuum step of a blank, which is the same stack with a layer of HfO₂, less this stack's. The learned potential is poor for open 4f shells, so it melted Y in place of Gd, and only the DFT relaxation tells the two apart. There Gd is trivalent, with its 4f electrons held in the core, so their levels are left out of the gap. Our DFT code has no PAW file of Eu, Gd or Yb with 4f in the core, so VASP calculated these cells. The undoped ones are our DFT code's.", "check_against_measurements": "This method missed its check: for six elements, differences between mean shifts were 0.32 V off, where 0.25 was allowed and predicting no change gives 0.44. That supports a large change's direction, and not its size. The other quantities are unchecked. No measured shift was compared for Ba. Measured with Gd alone, in other stacks: about −0.35 V from a cap of unknown dose, though +0.11 V without the gate's silicon overlayer (Caraveo-Frescas et al., Applied Physics Letters, 2012).", "limits": "There is no silicon channel, gate metal or fixed charge, and the layer was put at the interface by hand. The potentials have no explicit long-range electrostatics. PET-MAD's energies favour large dipoles more than r²SCAN's do, so it probably exaggerates differences between layers. The slab's free faces can set its gap. The melt's height is fixed by an assumed volume for each oxide, which the added thickness mostly repeats.", "note": "This is one small glass. Its step scatters from glass to glass by 0.6 to 1.2 V, depending on the layer, so only the mean of many is a prediction. A state's shares are of its weight inside VASP's PAW spheres, and another division would give other shares.", "zero_of_the_shifts": "The blank only adds HfO₂ to HfO₂, which should shift nothing, yet its vacuum step lies 0.26 ± 0.05 V from that of the stack with no layer, for an unknown cause. So the zero of these shifts is unsure by about that much, and those from the blank were mostly more negative than the measured ones.", "threshold_shift_of_all_cells_V": {"mean": -1.005, "standard_error": 0.079, "cells": 126, "mean_from_the_stack_with_no_layer": -0.74}, "r2SCAN": {"vacuum_step_hafnia_less_silica_eV": 0.686, "slab_gap_eV": 3.128, "highest_filled_state_shares": {"O": 0.93, "Si": 0.0, "Hf": 0.07, "Ba": 0.0, "Gd": 0.0}, "lowest_empty_state_shares": {"O": 0.57, "Si": 0.42, "Hf": 0.0, "Ba": 0.01, "Gd": 0.01}, "threshold_shift_V": -1.662, "largest_force_left_eV_per_angstrom": 0.141, "dopants": {"Ba": {"effective_coordination_number": 5.02, "oxygen_bond_angstrom": 2.681, "share_of_its_oxygens_on_Si": 0.71, "share_of_its_oxygens_on_Hf": 0.38}, "Gd": {"effective_coordination_number": 5.82, "oxygen_bond_angstrom": 2.368, "share_of_its_oxygens_on_Si": 0.33, "share_of_its_oxygens_on_Hf": 0.67}}, "Si_O_Si_bridges": 42, "oxygens_on_one_Si": 12, "O_O_bonds": 0}, "structure_from_the_learned_potentials": {"cell_angstrom": [10.5, 10.5, 30.0], "elements": "O O O O O O Si O Si Si Si O O O O O Si Si Si O O O O O O Si Si Si O O O Si O O O O Si O O O O Si O O O O Si Si O O Si Si O O Si O O O O O Si Si Si Si O O O Si O O O Si O O Hf O O Hf O Hf O O O Hf O Hf O O O O Hf O Hf Hf Hf Hf O O O O O O Hf O O O Hf O Hf O O O O Hf O O Hf Hf O O O Hf O O Hf O Hf O O O Hf Hf O O O Hf Hf O O O O Hf O O O Ba O O O O Ba Gd Ba O O Ba O Ba Ba Gd O", "tags": "10111001101101000101001001100010000101111001000010001111001111100101010121112212222122111221211121121122211112112222121221122112211122122111222111111111111111111", "positions_angstrom": [[7.986, 2.275, 10.379], [5.072, 6.774, 6.673], [5.424, 6.27, 10.285], [7.471, 4.338, 11.605], [10.22, 9.458, 14.552], [7.881, 7.636, 6.336], [1.552, 8.604, 6.679], [6.778, 8.378, 11.092], [4.162, 5.337, 9.962], [4.148, 9.952, 6.511], [8.069, 9.391, 11.053], [3.749, 7.011, 13.248], [2.979, 3.093, 6.581], [1.079, 2.782, 13.846], [3.766, 5.393, 8.403], [9.77, 1.144, 8.768], [4.413, 2.364, 6.812], [4.025, 7.583, 14.853], [8.202, 1.289, 9.172], [4.477, 3.808, 10.365], [1.189, 4.68, 8.162], [5.832, 3.13, 6.504], [7.746, 10.275, 15.627], [2.469, 7.542, 7.543], [9.342, 5.638, 5.615], [0.547, 8.235, 10.729], [4.338, 2.515, 11.324], [9.357, 4.074, 6.062], [6.7, 7.83, 8.528], [0.802, 9.751, 7.542], [0.914, 6.976, 9.813], [0.252, 5.694, 9.023], [4.373, 0.968, 5.964], [9.897, 6.681, 8.023], [2.63, 5.498, 6.08], [8.028, 6.334, 10.142], [3.447, 0.871, 8.965], [8.252, 2.363, 13.162], [0.906, 9.767, 10.133], [5.832, 2.253, 11.993], [9.486, 8.519, 11.076], [7.42, 2.819, 6.784], [1.883, 1.278, 8.782], [3.015, 5.936, 10.907], [0.444, 3.66, 5.974], [4.423, 2.023, 8.4], [1.805, 4.212, 6.706], [0.62, 0.262, 8.782], [5.561, 7.054, 15.112], [3.784, 10.035, 8.104], [9.432, 7.019, 6.483], [6.34, 7.835, 6.95], [3.377, 2.961, 12.549], [9.963, 4.821, 10.164], [6.703, 7.182, 9.99], [9.247, 5.916, 12.581], [8.34, 2.939, 5.376], [7.462, 1.465, 7.717], [2.886, 6.874, 15.789], [3.808, 1.125, 10.59], [2.351, 3.714, 13.656], [8.755, 5.346, 11.203], [2.518, 6.518, 12.319], [3.541, 6.37, 7.128], [8.438, 3.956, 7.46], [7.875, 10.269, 9.686], [2.795, 9.296, 5.806], [7.449, 2.725, 11.853], [5.598, 9.187, 6.386], [8.039, 10.294, 12.336], [0.24, 7.899, 5.939], [9.229, 9.563, 15.833], [7.722, 3.204, 22.606], [6.378, 8.402, 20.684], [2.275, 6.723, 20.46], [7.982, 4.116, 18.63], [7.721, 10.205, 22.607], [3.883, 1.451, 23.103], [8.975, 4.948, 20.901], [1.218, 6.7, 24.198], [7.765, 1.453, 24.563], [10.25, 6.702, 22.804], [10.249, 3.201, 22.806], [7.613, 3.457, 20.519], [2.512, 4.95, 24.574], [1.218, 3.2, 24.199], [8.347, 10.032, 18.688], [3.436, 3.428, 18.608], [8.546, 1.5, 20.588], [7.765, 4.952, 24.561], [6.472, 3.199, 24.193], [3.693, 8.471, 20.971], [9.135, 4.951, 23.091], [9.746, 1.134, 18.628], [4.866, 4.976, 19.464], [7.615, 9.992, 20.548], [0.072, 1.45, 24.619], [1.043, 5.48, 19.621], [8.853, 8.029, 16.255], [5.326, 1.449, 24.624], [5.918, 0.118, 19.438], [7.457, 4.481, 15.868], [1.218, 10.199, 24.199], [0.071, 4.951, 24.62], [2.472, 6.704, 22.617], [5.403, 1.6, 17.152], [10.017, 4.987, 18.541], [6.075, 6.686, 19.013], [4.289, 1.664, 19.074], [10.248, 10.2, 22.808], [3.454, 10.141, 18.769], [3.636, 1.258, 20.901], [4.996, 10.2, 22.811], [6.472, 6.699, 24.192], [2.513, 1.453, 24.576], [5.325, 8.449, 24.624], [4.947, 8.48, 19.282], [9.135, 1.45, 23.091], [0.827, 0.616, 19.642], [2.47, 3.205, 22.616], [7.723, 6.704, 22.606], [6.642, 3.368, 17.336], [3.548, 6.748, 18.815], [2.513, 8.452, 24.573], [3.885, 8.45, 23.102], [8.862, 8.429, 20.992], [7.696, 6.713, 20.423], [5.325, 4.95, 24.624], [7.764, 8.452, 24.561], [8.695, 6.579, 18.649], [2.269, 10.104, 20.5], [6.786, 0.121, 17.468], [0.071, 8.449, 24.621], [4.996, 3.2, 22.811], [1.845, 5.223, 13.062], [6.472, 10.199, 24.193], [9.136, 8.45, 23.091], [1.385, 8.415, 19.847], [6.395, 5.048, 20.846], [5.853, 2.985, 19.447], [4.997, 6.699, 22.81], [3.883, 4.95, 23.103], [2.47, 10.206, 22.617], [5.885, 8.779, 17.443], [3.867, 9.169, 14.875], [10.429, 6.768, 14.54], [0.486, 5.207, 16.776], [10.319, 2.97, 18.227], [3.646, 5.184, 20.985], [1.45, 7.801, 12.083], [1.865, 8.985, 17.112], [2.813, 4.945, 16.955], [5.94, 10.23, 13.779], [8.007, 1.804, 17.389], [10.141, 0.041, 16.861], [9.644, 2.979, 15.55], [3.252, 4.028, 14.957], [5.848, 4.867, 13.905], [10.424, 0.682, 12.754], [7.011, 6.851, 16.988], [5.212, 4.859, 17.331]]}, "structure_after_r2SCAN": {"cell_angstrom": [10.5, 10.5, 30.0], "elements": "O O O O O O Si O Si Si Si O O O O O Si Si Si O O O O O O Si Si Si O O O Si O O O O Si O O O O Si O O O O Si Si O O Si Si O O Si O O O O O Si Si Si Si O O O Si O O O Si O O Hf O O Hf O Hf O O O Hf O Hf O O O O Hf O Hf Hf Hf Hf O O O O O O Hf O O O Hf O Hf O O O O Hf O O Hf Hf O O O Hf O O Hf O Hf O O O Hf Hf O O O Hf Hf O O O O Hf O O O Ba O O O O Ba Gd Ba O O Ba O Ba Ba Gd O", "tags": "10111001101101000101001001100010000101111001000010001111001111100101010121112212222122111221211121121122211112112222121221122112211122122111222111111111111111111", "positions_angstrom": [[7.939, 2.345, 10.304], [5.072, 6.774, 6.673], [5.486, 6.224, 10.257], [7.451, 4.436, 11.552], [10.319, 9.991, 14.494], [7.881, 7.636, 6.336], [1.552, 8.604, 6.679], [6.761, 8.382, 11.092], [4.165, 5.371, 9.963], [4.148, 9.952, 6.511], [8.037, 9.422, 11.09], [3.676, 7.235, 13.135], [2.979, 3.093, 6.581], [1.088, 2.93, 13.823], [3.766, 5.393, 8.403], [9.77, 1.144, 8.768], [4.413, 2.364, 6.812], [3.868, 8.036, 14.639], [8.202, 1.289, 9.172], [4.391, 3.834, 10.358], [1.189, 4.68, 8.162], [5.832, 3.13, 6.504], [7.806, 10.986, 15.473], [2.469, 7.542, 7.543], [9.342, 5.638, 5.615], [0.492, 8.272, 10.702], [4.308, 2.572, 11.362], [9.357, 4.074, 6.062], [6.7, 7.83, 8.528], [0.802, 9.751, 7.542], [0.878, 6.995, 9.808], [0.252, 5.694, 9.023], [4.373, 0.968, 5.964], [9.897, 6.681, 8.023], [2.63, 5.498, 6.08], [8.091, 6.394, 10.123], [3.447, 0.871, 8.965], [8.343, 2.462, 13.016], [0.89, 9.781, 10.103], [5.833, 2.33, 11.957], [9.443, 8.552, 11.04], [7.42, 2.819, 6.784], [1.883, 1.278, 8.782], [3.047, 6.08, 10.853], [0.444, 3.66, 5.974], [4.423, 2.023, 8.4], [1.805, 4.212, 6.706], [0.62, 0.262, 8.782], [5.45, 7.653, 14.906], [3.784, 10.035, 8.104], [9.432, 7.019, 6.483], [6.34, 7.835, 6.95], [3.408, 3.087, 12.605], [9.966, 4.807, 10.15], [6.732, 7.188, 9.993], [9.321, 5.956, 12.555], [8.34, 2.939, 5.376], [7.462, 1.465, 7.717], [2.742, 7.378, 15.611], [3.783, 1.177, 10.598], [2.338, 3.891, 13.671], [8.781, 5.388, 11.199], [2.471, 6.639, 12.25], [3.541, 6.37, 7.128], [8.438, 3.956, 7.46], [7.848, 10.296, 9.712], [2.795, 9.296, 5.806], [7.433, 2.826, 11.789], [5.598, 9.187, 6.386], [8.033, 10.308, 12.375], [0.24, 7.899, 5.939], [9.238, 10.194, 15.696], [7.702, 3.942, 22.338], [6.351, 9.125, 20.427], [2.297, 7.456, 20.177], [7.894, 4.914, 18.33], [7.701, 10.943, 22.338], [3.863, 2.188, 22.835], [9.022, 5.666, 20.601], [1.198, 7.438, 23.93], [7.745, 2.19, 24.295], [10.23, 7.44, 22.536], [10.229, 3.939, 22.538], [7.647, 4.177, 20.248], [2.492, 5.688, 24.306], [1.198, 3.938, 23.931], [8.331, 10.716, 18.496], [3.477, 4.097, 18.436], [8.552, 2.205, 20.363], [7.745, 5.69, 24.293], [6.452, 3.937, 23.925], [3.675, 9.182, 20.706], [9.115, 5.689, 22.822], [9.724, 1.824, 18.481], [4.916, 5.658, 19.248], [7.562, 10.711, 20.331], [0.052, 2.188, 24.351], [1.227, 6.239, 19.022], [8.751, 8.665, 16.028], [5.306, 2.187, 24.356], [5.915, 0.844, 19.202], [7.342, 4.904, 15.506], [1.198, 10.937, 23.931], [0.051, 5.689, 24.352], [2.452, 7.441, 22.349], [5.397, 2.26, 16.928], [9.952, 5.691, 18.344], [6.069, 7.394, 18.82], [4.312, 2.336, 18.863], [10.228, 10.938, 22.539], [3.46, 10.836, 18.533], [3.634, 1.955, 20.66], [4.976, 10.938, 22.543], [6.452, 7.437, 23.924], [2.493, 2.191, 24.307], [5.305, 9.187, 24.356], [4.922, 9.178, 19.03], [9.115, 2.188, 22.823], [0.868, 1.323, 19.37], [2.45, 3.942, 22.348], [7.703, 7.442, 22.338], [6.59, 4.011, 17.107], [3.581, 7.53, 18.572], [2.493, 9.19, 24.304], [3.864, 9.188, 22.833], [8.829, 9.167, 20.746], [7.687, 7.462, 20.19], [5.305, 5.688, 24.356], [7.744, 9.189, 24.292], [8.712, 7.323, 18.447], [2.269, 10.81, 20.26], [6.807, 0.813, 17.28], [0.051, 9.187, 24.353], [4.976, 3.938, 22.543], [1.819, 5.337, 12.956], [6.452, 10.937, 23.925], [9.116, 9.188, 22.822], [1.357, 9.123, 19.626], [6.437, 5.745, 20.609], [5.874, 3.658, 19.256], [4.977, 7.437, 22.541], [3.863, 5.688, 22.834], [2.45, 10.944, 22.348], [5.864, 9.483, 17.182], [3.63, 9.608, 14.506], [10.344, 7.287, 14.426], [0.254, 5.765, 16.494], [10.237, 3.683, 18.159], [3.648, 5.932, 20.71], [1.394, 7.895, 12.035], [1.838, 9.689, 16.878], [2.57, 5.564, 16.96], [5.94, 10.472, 13.824], [7.989, 2.498, 17.268], [10.126, 0.697, 16.717], [9.558, 3.5, 15.317], [3.159, 4.368, 14.965], [5.611, 5.29, 13.801], [10.487, 0.985, 12.583], [6.926, 7.461, 16.794], [5.239, 5.558, 17.139]]}, "run_times": ["melt and quench of 2 cells with the learned potential PET-MAD, 64 runs (161 atoms): 1,948 to 7,378 s each on 4 vCPUs (AMD EPYC, Intel Xeon).", "r²SCAN relaxation in VASP, 126 runs (161 atoms): 1,208 to 7,001 s each on 16 vCPUs (AMD EPYC, Intel Xeon).", "HSE06 single point in VASP, 4 runs (161 atoms): 1,937 to 2,268 s each on 16 vCPUs (AMD EPYC)."]}